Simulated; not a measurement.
{"formula": "Y3Ag2Al3", "space_group": "Cmcm", "property": "optical response and colour of a metal", "method": {"name": "r²SCAN", "program": "dft", "known_error": "In our tests on 21 metals, its reflectance near 633 nm missed the measured one by 4 percentage points in the median, but by 19 to 28 in copper, TiN and AuAl₂, and in an earlier test by 38 in VN."}, "notes": ["The spectrum is that of independent particles, without local fields or spin–orbit coupling. The free electrons' damping isn't calculated, but taken as 0.1 eV. The transitions between bands are smeared by 0.1 eV, and their lifetimes, which would smooth peaks and dips, are left out.", "A reflectance is a flat surface's at normal incidence, and the colour is that of its mirror reflection in daylight. They and ε are means over polarisations. The film is free-standing and has that mean ε, and the sunlight is AM1.5G. The sphere is far smaller than the wavelength, and a value for a range is a mean over photon energy.", "r²SCAN puts the filled d bands of Ag too high, so any transitions from them begin too low, in a true metal by some tenths of an eV.", "The lowest plasmon is taken as the first energy at which ε₁ rises through zero with an ε₂ under 2, or under 5 if that zero is sharp. The strongest peak of energy loss can lie far higher. Over 8 eV ε₁ often grazes zero, so the plasmon can be many eV wide, and another zero could have counted. Its energy hasn't been tested against measurement."], "values": {"unscreened_plasma_energy_of_free_electrons_eV": 2.91, "least_unscreened_plasma_energy_over_polarisations_eV": 2.18, "polarisation_of_plasmon_and_onset": "along a", "lowest_plasmon_eV": 12.95, "interband_onset_eV": null, "reflectance_percent": {"450 nm": 39, "550 nm": 52, "633 nm": 55, "650 nm": 55}, "permittivity_at_633_nm": {"ε1": -4.8, "ε2": 13}, "interband_ε2": {"0.5 eV": 74, "0.75 eV": 57, "1 eV": 42, "1.25 eV": 25, "1.5 eV": 19, "2 eV": 13, "3 eV": 8.6, "5 eV": 8.4}, "plasmonic_quality_−ε1/ε2_at_633_nm": 0.36, "colour_CIELAB": {"L*": 77, "a*": -1, "b*": 13, "C*": 13}, "sunlight_absorbed_by_an_opaque_piece_percent": 42, "daylight_through_a_10_nm_film_percent": 38, "width_of_hyperbolic_range_eV": 0.0, "absorption_of_a_small_sphere_in_water_um2_per_um3": {"400 to 700 nm": 25, "700 to 1350 nm": 6.3}, "mean_interband_ε2_from_800_to_2500_nm": 41}, "structure": {"cell": {"a": 4.498, "b": 10.734, "c": 14.863}, "sites": [["Y", "4c", 0, 0.1375, 0.25], ["Y", "8f", 0, 0.4115, 0.11], ["Ag", "8f", 0, 0.2953, 0.5993], ["Al", "4c", 0, 0.8454, 0.25], ["Al", "8f", 0, 0.1127, 0.038]], "relaxed_in": "r²SCAN", "starting_structure": "a calculated one from the Alexandria database"}, "ground_state": {"method": "r²SCAN", "program": "dft", "energy_above_hull_meV_per_atom": 25, "magnetic_order": "none"}, "notes_on_the_results": {"notes": ["The free electrons' plasma energy is 2.91 eV (3.6 along a, 2.8 along b and 2.2 along c). The plasmon is given for light polarised along a, where the crystal conducts best. That polarisation's ε₁ first rises through zero at 2.02 eV, but with an ε₂ of 12 that is too damped to count as a plasmon. The lowest zero that is sharp, or has little loss, is the plasmon at 12.95 eV.", "For light polarised along a, the ε₂ of the transitions between bands is already over 1 at 0.3 eV, the lowest energy that is looked at, so no onset is given. A clear window, in which it stays under 1 just above the plasmon, is looked for only where the plasmon lies under 5 eV.", "At 633 nm, by axis, ε is −0.49 + 12i along a, −8.7 + 15i along b and −5.1 + 13i along c. Depending on the polarisation, it reflects 46% along a, 63% along b and 56% along c, a contrast of 17 points.", "The absorption of a small sphere of it in water has no strong, clear peak between 0.5 and 5 eV, but rises to 57 μm² per μm³ by 5 eV. The sphere's plasmon needs ε₁ near −3.5 and a small ε₂.", "From 2.57 eV to 3.83 eV, ε₁ is negative for one polarisation and positive for another, and that is the widest of several such stretches. But to count as hyperbolic it has to be larger in size than ε₂ in both, and no such range is 0.05 eV wide. Within that stretch it comes nearest at 3.49 eV, where ε is 1.5 + 8.3i along a, −1.2 + 6.6i along b and 0.78 + 9.2i along c."]}, "run_times": {"this_property": ["r²SCAN single point with independent-particle optics (16 atoms, 160 k-points, 40-point k-mesh for the optics, 213 bands, k·p interpolation between the k-points): 2.4 min on 4 vCPUs (AMD EPYC)."]}}